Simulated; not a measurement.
{"formula": "CaMo2O4", "space_group": "Fd-3m", "property": "electronic permittivity and Born charges", "method": {"name": "HSE06 perturbation theory, with the ions held, on the structure from r²SCAN+U (U = 2.7 eV on Mo), in its magnetic order and averaged over that order's domains", "program": "dft", "known_error": "In our tests of HSE06 on 15 magnetic insulators, beside four in which it gave no value or didn't finish, the electronic permittivity was typically 6% from the measured one, and no crystal's mean error was much over 10%, except in two compounds of Eu, whose values were 20 and 51% too high, but no tested crystal had a moment on a 4d or 5d metal."}, "notes": ["The indices and the reflectance, at normal incidence, hold well below the gap and above the vibrations, and the polarisability is by Clausius and Mossotti's relation.", "Tensors have x along a and y in the plane of a and b, and a Born tensor is that of the atom at its site's listed position, with a row for each direction of the field.", "The structure's stability wasn't tested in HSE06.", "The remaining notes are on the crystal's structure and ground state.", "The gap in r²SCAN+U may be too narrow, but a U on Mo or W can also open a gap in a crystal that is really a metal.", "r²SCAN+U can choose the wrong magnetic order, or give one to a crystal that really has none."], "caution": "The crystal's structure or ground state is in some doubt; see the notes after the results.", "values": {"electronic_permittivity": 4.43, "refractive_index": 2.1, "principal_refractive_indices": [2.104, 2.104, 2.104], "birefringence": 0.0, "reflectance_below_the_gap": 0.126, "electronic_polarisability_Å3_per_formula_unit": 12.2, "electronic_permittivity_tensor": [[4.43, 0, 0], [0, 4.43, 0], [0, 0, 4.43]], "born_charges_e": [{"site": "Ca", "mean": 2.62}, {"site": "Mo", "mean": 2.97, "tensor": [[2.97, 0.9, 0.9], [0.9, 2.97, 0.9], [0.9, 0.9, 2.97]]}, {"site": "O", "mean": -2.14, "tensor": [[-2.14, 0.12, 0.12], [0.12, -2.14, 0.12], [0.12, 0.12, -2.14]]}]}, "structure": {"origin_choice": 2, "cell": {"a": 9.142}, "sites": [["Ca", "8a", 0.125, 0.125, 0.125], ["Mo", "16d", 0.5, 0.5, 0.5], ["O", "32e", 0.2656, 0.2656, 0.2656]], "relaxed_in": "r²SCAN+U (U = 2.7 eV on Mo)", "starting_structure": "a calculated one from the Materials Project"}, "ground_state": {"method": "r²SCAN+U", "program": "dft", "energy_above_hull_meV_per_atom": 34, "magnetic_order": "antiferromagnetic"}, "notes_on_the_results": {"notes": ["The remaining notes are on the crystal's structure and ground state.", "The crystal lies 34 meV per atom above another structure of this formula, one from the Materials Project in space group Pnma.", "In its magnetic order, a distortion strains the crystal by up to 2.2% and shifts atoms by up to 0.06 Å, which is averaged out in the structure that is given.", "A U works against bonds between atoms of Mo or W, and favours moments in their place: in our tests with r²SCAN, it removed the pairs of MoO₂'s measured structure, and took the real La₂Mo₂O₇ from 9 to 67 meV per atom above the hull. Here such atoms have moments and lie near enough to bond, so those moments, the structure and any gap may be false, and the crystal may seem more stable than it is."]}, "run_times": {"this_property": ["HSE06 single point (28 atoms, 8 k-points, spin-polarised): 95 s on 16 vCPUs (AMD EPYC).", "HSE06 DFPT permittivity and Born charges with their ground state (28 atoms, 8 k-points, spin-polarised): 9.4 min on 16 vCPUs (AMD EPYC).", "Together these used 2.9 vCPU-hours."]}}